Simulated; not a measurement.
{"series": "Crystals of Ca with 2 ligands bound by 2 N", "what_changes": "the ligands, or the crystal's form", "about": "These values are gathered from the members' own records, and the series may have further members that aren't given here. A pair of members is compared in the methods that have both. The methods disagree on it if two put it in opposite orders, each by more than any stated margin, and it's otherwise too close to tell if one is within that margin. Signs are counted likewise. A percentage is null where the mean size is within the margin. Agreement between methods doesn't show that they're right.", "quantities": [{"quantity": "the static energy of sublimation, in kJ/mol", "methods_and_checks": ["Plane-wave PAW DFT in VASP 6.6.1, at 520 eV, without spin–orbit coupling. rev-vdW-DF2 relaxed the crystal, with its cell and in its starting symmetry unless a mode at Γ proved clearly unstable, and the free molecule. r²SCAN-D4, r²SCAN+rVV10 and, in all but the dearest crystals, PBE0-D4 are single points on those structures. The compound is taken to stay this crystal and to evaporate whole: melting, other crystal forms, the loss of a ligand and decomposition weren't calculated, so a value doesn't show that it can be sublimed. In a check against measurements, rev-vdW-DF2 met our marks for enthalpies and temperatures, but missed our mark for changes between like compounds. They're mostly halides, carbonyls, cyclopentadienyls and β-diketonates, with no amide or alkoxide. Some vibrations, single points and gases' shapes were redone after its first scores. On 69 measured crystals the enthalpy's mean error was 13% in rev-vdW-DF2, 13% in r²SCAN-D4, 19% in r²SCAN+rVV10 and 11% in PBE0-D4, with biases of +8%, +3%, +17% and +3%. Part of that is the measurements', as two of one compound differ by 13% on average, in the 39 that have several. In rev-vdW-DF2 the change between 92 like pairs was off by 14 kJ/mol (81% of its mean size), with the right sign in 40 of the 53 changes of 10 kJ/mol or more. On 29, the kelvins at which a measured pressure is reached were off by 8%, 12%, 8% and 12%, in that order of methods, and the pressures by a mean 1.0, 1.6, 1.0 and 1.7 powers of ten. For the 16 metal-organics, hypothetical packings included, log10 of the calculated pressure over the measured one averaged +1.2, +1.9, +0.1 and +2.4, and 9 M(acac)3's entropies of sublimation were 12 to 20% too high, which r²SCAN+rVV10's high enthalpies offset. Hypothetical packings were off by 24% in 25 enthalpies and 15% in 6 temperatures, in rev-vdW-DF2. The worst temperature, ZrBr4's, was off by -44%."], "members": [{"member": "Ca(C11H21N2)2 (C11H21N2 is CC(=CC(C)=NC(C)C)[N-]C(C)C) in C2/c, COD 4062716", "rev-vdW-DF2": 148.7, "r²SCAN-D4": 133.6, "r²SCAN+rVV10": 153.4, "PBE0-D4": 123.9}, {"member": "Ca(C9H19N4)2 (C9H19N4 is CC(=CC(C)=NN(C)C)[N-]N(C)C) in P2_1/c, COD 4068300", "rev-vdW-DF2": 145.3, "r²SCAN-D4": 132.1, "r²SCAN+rVV10": 152.3, "PBE0-D4": 121.4}], "agreement": {"margin": 2.0, "all methods": {"on_each_member's_sign": {"agree": 2, "disagree": 0}, "on_each_pair's_order": {"agree": 0, "disagree": 0, "too_close_to_tell": 1}}, "r²SCAN-D4 against rev-vdW-DF2": {"on_each_member's_sign": {"agree": 2, "disagree": 0}, "on_each_pair's_order": {"agree": 0, "disagree": 0, "too_close_to_tell": 1}, "mean_difference": -14.2, "mean_absolute_difference_as_percent_of_the_mean_size": 9.6, "mean_absolute_difference_in_changes_between_members_as_percent_of_their_mean_size": 55.9}, "r²SCAN+rVV10 against rev-vdW-DF2": {"on_each_member's_sign": {"agree": 2, "disagree": 0}, "on_each_pair's_order": {"agree": 0, "disagree": 0, "too_close_to_tell": 1}, "mean_difference": 5.85, "mean_absolute_difference_as_percent_of_the_mean_size": 4.0, "mean_absolute_difference_in_changes_between_members_as_percent_of_their_mean_size": 67.6}, "PBE0-D4 against rev-vdW-DF2": {"on_each_member's_sign": {"agree": 2, "disagree": 0}, "on_each_pair's_order": {"agree": 1, "disagree": 0}, "mean_difference": -24.3, "mean_absolute_difference_as_percent_of_the_mean_size": 16.6, "mean_absolute_difference_in_changes_between_members_as_percent_of_their_mean_size": 26.5}}}]}